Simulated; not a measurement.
{"title": "In in place of Ga, by its depth in GaAs(001)-β2(2×4)", "sort": "surface segregation", "process": "epitaxy on GaAs from the vapour, or its doping, pretreatment or contamination", "equation": "In (deep) + Ga (shallow) → In (shallow) + Ga (deep)", "surface": "GaAs(001)-β2(2×4): two As dimers on top and one in a trench. It is clean.", "series": [{"series": "surface segregation, as the face changes (dopant: In; its sublattice: cation sites; crystal: GaAs; cover: none)", "what_changes": "the face", "here": "(001)-β2(2×4)"}, {"series": "surface segregation, as the dopant changes (its sublattice: cation sites; crystal: GaAs; face: (001)-β2(2×4); cover: none)", "what_changes": "the dopant", "here": "In"}], "method": {"slab": "The slab has 11 atomic layers, and was built at the bulk's r²SCAN+rVV10 lattice constants. Its lowest two layers are held, as is the underside's ending of H on three dangling bonds in four. The top's reconstruction and cover were chosen, and weren't tested against others. The dopant was relaxed from the lattice's sites. No other form, such as an interstitial, was searched for. For this record DFT relaxed all but the 56 held atoms of the slab's 188 (Ga₇₅InAs₈₈H₂₄), in a periodic cell of 15.97 by 15.97 Å at 90° (2.55 nm²) that is 27.5 Å high.", "dft": "Plane-wave PAW DFT in our DFT code, with a cutoff of 510 eV (around which the plane waves fade out), the single k-point (0.25, 0.25), Gaussian smearing of 0.02 eV and a dipole correction. Structures were converged on r²SCAN+rVV10's own forces, to 0.03 eV/Å unless a doubt says otherwise, by our optimiser, in which a learned potential only chooses the next point. Each energy is then a single point with a search for lower electronic states, magnetic ones included. The values in HSE06-D3(BJ), rev-vdW-DF2, RPBE and ωB97M-V are such single points on r²SCAN+rVV10's structures, and not those methods' own minima or saddles. RPBE has no dispersion term, so can put a state that dispersion binds, as it does a large adsorbed molecule, far too high. The values on a finer k-mesh are single points on the same structures.", "search": "Each slab was relaxed by DFT from the built lattice, with no search for rebuilt forms, so a lower form may exist."}, "known_errors": ["This sort of step missed our check against measurements. Against 6 measured segregation enthalpies on Si(001) and Ge(001), r²SCAN+rVV10 was off by 0.29 eV on average (53% of their mean size), and too low in 4. On the same structures the error was 0.30 eV (53%) in HSE06-D3(BJ), 0.26 eV (47%) in rev-vdW-DF2, 0.28 eV (51%) in RPBE. Of 9 differences over 0.3 eV between those cases, r²SCAN+rVV10 had the right sign in 8, and was off by 0.39 eV (72%) on average. The references are all one laboratory's, from growth that may not have reached equilibrium, and no compound was checked.", "On our structures, mostly of non-metals, VASP's single points repeated 133 of r²SCAN+rVV10's barriers to 0.008 eV on average (1% of their mean size), and 159 reaction energies to 0.012 eV (1%). A finer k-mesh moved such values by under 0.01 eV on average (under 1%), and by 0.17 eV at most.", "Segregation energies can depend more on the k-mesh than that average, where the dopant gives a carrier. A dopant can also give its carrier to the surface's own states, and its energy then needn't have levelled off by the deep reference's layer.", "Energies are electronic ones, extrapolated to no smearing, with no zero-point, thermal or entropy terms and no spin–orbit coupling. They hold for this slab and coverage, and the slab's size wasn't varied for this case."], "values": [{"quantity": "segregation energy to the second atomic layer (a fourfold site)", "definition": "The neutral slab's energy with the In atom there, less that with it in the sixth atomic layer, so it's negative where the shallower site is favoured. There is one In atom to 255 Å² of the face, so neither state is the dilute bulk's. Where a layer has several such sites, the lowest counts.", "eV": {"r²SCAN+rVV10": -0.14, "HSE06-D3(BJ)": -0.11, "rev-vdW-DF2": -0.16, "RPBE": -0.19, "ωB97M-V": -0.11, "r²SCAN+rVV10 on a finer k-mesh": -0.14}, "agreement": "The slab's 4 methods with dispersion agree on the sign, and span 0.05 eV, or 36% of r²SCAN+rVV10's value. RPBE, without dispersion, has the same sign as r²SCAN+rVV10."}, {"quantity": "segregation energy to the second atomic layer (a threefold site)", "definition": "As for the value before, at this site.", "eV": {"r²SCAN+rVV10": -0.12, "HSE06-D3(BJ)": -0.1, "rev-vdW-DF2": -0.13, "RPBE": -0.14, "ωB97M-V": -0.05, "r²SCAN+rVV10 on a finer k-mesh": -0.12}, "agreement": "The slab's 4 methods with dispersion agree on the sign, and span 0.08 eV, or 67% of r²SCAN+rVV10's value. RPBE, without dispersion, has the same sign as r²SCAN+rVV10."}, {"quantity": "segregation energy to the fourth atomic layer", "definition": "As for the value before, at this site.", "eV": {"r²SCAN+rVV10": -0.16, "HSE06-D3(BJ)": -0.15, "rev-vdW-DF2": -0.15, "RPBE": -0.14, "ωB97M-V": -0.14, "r²SCAN+rVV10 on a finer k-mesh": -0.16}, "agreement": "The slab's 4 methods with dispersion agree on the sign, and span 0.02 eV, or 12% of r²SCAN+rVV10's value. RPBE, without dispersion, has the same sign as r²SCAN+rVV10."}], "states": {"about": "All of these are r²SCAN+rVV10's, unless a key names another method. An atom's number is its place in the cell, and a bonded neighbour is any atom within about 1.3 times the sum of the covalent radii, which at a saddle can be a mere contact. Bader's charges are left out where their basins were doubtful, and on a slab with covalent bonds between like atoms, where their signs can mislead. Löwdin's are on another scale, and are too positive by the electrons that their orbitals miss, as their mean shows. A slab's gap and edges are those of the whole thin slab at its k-points, surface states and underside included, so they aren't the material's own. Those points omit Γ, so they can overstate even the slab's gap, and serve only to compare states. The dipole is the whole cell's, and is positive where its positive end is on top.", "each": [{"state": "In in the second atomic layer (a fourfold site)", "formula": "Ga₇₅InAs₈₈H₂₄", "forms_relaxed_by_dft": 2, "bonded_neighbours_Å": {"In13": "As30 2.62, As26 2.66, As3 2.69, As4 2.69"}, "loewdin_charges_e": {"In13": 0.25, "mean of all atoms": 0.03}, "gap_eV": {"r²SCAN+rVV10": 1.59, "HSE06-D3(BJ)": 2.01}, "band_edges_from_the_vacuum_eV": {"r²SCAN+rVV10": {"highest_filled": -5.37, "lowest_empty": -3.78}, "HSE06-D3(BJ)": {"highest_filled": -5.57, "lowest_empty": -3.56}}, "dipole_e_Å": -0.82, "positions_Å": "As3 3.95 6.80 21.38; As4 8.19 6.80 21.39; In13 6.07 6.12 19.88; As26 6.07 3.86 18.46; As30 6.07 8.03 18.08"}, {"state": "In in the second atomic layer (a threefold site)", "formula": "Ga₇₅InAs₈₈H₂₄", "forms_relaxed_by_dft": 2, "bonded_neighbours_Å": {"In14": "As4 2.56, As31 2.59, As27 2.61"}, "loewdin_charges_e": {"In14": 0.4, "mean of all atoms": 0.03}, "gap_eV": {"r²SCAN+rVV10": 1.6, "HSE06-D3(BJ)": 2.03}, "band_edges_from_the_vacuum_eV": {"r²SCAN+rVV10": {"highest_filled": -5.36, "lowest_empty": -3.75}, "HSE06-D3(BJ)": {"highest_filled": -5.56, "lowest_empty": -3.53}}, "dipole_e_Å": -0.8, "positions_Å": "As4 7.85 6.85 21.44; In14 9.48 6.07 19.63; As27 10.08 3.86 18.37; As31 10.16 8.06 18.10"}, {"state": "In in the fourth atomic layer", "formula": "Ga₇₅InAs₈₈H₂₄", "forms_relaxed_by_dft": 4, "bonded_neighbours_Å": {"In44": "As56 2.62, As28 2.63, As60 2.65, As27 2.72"}, "loewdin_charges_e": {"In44": 0.27, "mean of all atoms": 0.03}, "gap_eV": {"r²SCAN+rVV10": 1.6, "HSE06-D3(BJ)": 2.02}, "band_edges_from_the_vacuum_eV": {"r²SCAN+rVV10": {"highest_filled": -5.37, "lowest_empty": -3.78}, "HSE06-D3(BJ)": {"highest_filled": -5.58, "lowest_empty": -3.56}}, "dipole_e_Å": -0.82, "positions_Å": "As27 9.95 4.00 18.53; As28 14.22 3.11 18.66; In44 12.26 3.90 17.10; As56 12.03 1.97 15.35; As60 12.12 6.06 15.56"}, {"state": "In in the sixth atomic layer", "formula": "Ga₇₅InAs₈₈H₂₄", "forms_relaxed_by_dft": 5, "bonded_neighbours_Å": {"In75": "As59 2.59, As91 2.60, As95 2.61, As60 2.62"}, "loewdin_charges_e": {"In75": 0.27, "mean of all atoms": 0.03}, "gap_eV": {"r²SCAN+rVV10": 1.58, "HSE06-D3(BJ)": 2.0}, "band_edges_from_the_vacuum_eV": {"r²SCAN+rVV10": {"highest_filled": -5.37, "lowest_empty": -3.8}, "HSE06-D3(BJ)": {"highest_filled": -5.58, "lowest_empty": -3.58}}, "dipole_e_Å": -0.83, "positions_Å": "As59 7.96 5.92 15.55; As60 12.26 5.96 15.74; In75 10.16 5.98 14.18; As91 10.09 3.93 12.59; As95 10.05 8.05 12.59"}]}, "run_times": ["r²SCAN+rVV10 relaxation in our DFT code, with the learned potential PET-MAD choosing the steps, 13 runs (188 atoms): 339 to 610 s each on 16 vCPUs (AMD EPYC, Intel Xeon).", "r²SCAN+rVV10 single point in our DFT code, with a search for lower electronic states, 13 runs (188 atoms): 329 to 724 s each on 16 vCPUs (AMD EPYC, Intel Xeon).", "rev-vdW-DF2 single point in our DFT code, with a search for lower electronic states, 4 runs (188 atoms): 291 to 401 s each on 16 vCPUs (AMD EPYC, Intel Xeon).", "RPBE single point in our DFT code, with a search for lower electronic states, 4 runs (188 atoms): 278 to 1,546 s each on 16 vCPUs (AMD EPYC, Intel Xeon).", "HSE06-D3(BJ) single point in our DFT code, with a search for lower electronic states, 4 runs (188 atoms): 52 to 54 s each on one H200.", "ωB97M-V single point in our DFT code, with a search for lower electronic states, 4 runs (188 atoms): 162 to 166 s each on one H200.", "r²SCAN+rVV10 single point in our DFT code, with a search for lower electronic states, 4 runs (188 atoms): 1,259 to 4,544 s each on 60 vCPUs (AMD EPYC, Intel Xeon)."]}